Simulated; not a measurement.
{"formula": "CuP4O11", "space_group": "P-1", "property": "Bader charges", "method": {"name": "r²SCAN+U (U = 3 eV on Cu), with Bader's analysis of the density", "program": "our DFT code", "known_error": "In our tests on over 100 crystals, our DFT code's and VASP's mean charges of an element differed by 0.01 e in the median, and by about 0.3 e at most, in perchlorates, where our DFT code's match a calculation with all the electrons."}, "notes": ["Sites are numbered by element in the order of the structure's list, and are given only where an element's atoms differ by 0.05 e or more.", "A Bader charge is not an oxidation state: in a salt it's usually smaller, and in an alloy it also counts how the atoms share the space.", "Our own script averages the atoms' charges, and gives any maximum of the density on a bond between two like atoms of a non-metal or metalloid to those atoms.", "The remaining notes are on the crystal's structure and ground state.", "In our tests on ten oxides and oxychlorides of divalent Cu, the gap in r²SCAN with a U missed measured ones by 0.4 eV on average, and was from 1.0 too narrow to 0.4 too wide.", "r²SCAN+U can choose the wrong magnetic order, or give one to a crystal that really has none."], "caution": "The crystal's structure or ground state is in some doubt; see the notes after the results.", "structure": {"cell": {"a": 9.206, "b": 9.27, "c": 10.541, "alpha": 69.7, "beta": 70.75, "gamma": 89.73}, "sites": [["Cu", "2i", 0.2273, 0.2734, 0.4987], ["Cu", "2i", 0.2556, 0.7749, 0.984], ["P", "2i", 0.0935, 0.2361, 0.0948], ["P", "2i", 0.0939, 0.4521, 0.2501], ["P", "2i", 0.0945, 0.9013, 0.2381], ["P", "2i", 0.2375, 0.5829, 0.6138], ["P", "2i", 0.2567, 0.9183, 0.4383], ["P", "2i", 0.4107, 0.0964, 0.7138], ["P", "2i", 0.4212, 0.2377, 0.9291], ["P", "2i", 0.4491, 0.5819, 0.7772], ["O", "2i", 0.0391, 0.7287, 0.9505], ["O", "2i", 0.0562, 0.1978, 0.6874], ["O", "2i", 0.0748, 0.0796, 0.2235], ["O", "2i", 0.0792, 0.35, 0.3988], ["O", "2i", 0.0818, 0.5267, 0.7489], ["O", "2i", 0.1535, 0.3577, 0.1433], ["O", "2i", 0.1771, 0.0357, 0.4861], ["O", "2i", 0.1912, 0.6038, 0.176], ["O", "2i", 0.1941, 0.9107, 0.0921], ["O", "2i", 0.196, 0.8576, 0.3419], ["O", "2i", 0.2396, 0.2368, 0.9623], ["O", "2i", 0.2515, 0.5278, 0.4973], ["O", "2i", 0.2513, 0.766, 0.5703], ["O", "2i", 0.2921, 0.9621, 0.8091], ["O", "2i", 0.333, 0.6336, 0.8818], ["O", "2i", 0.3657, 0.5337, 0.6817], ["O", "2i", 0.3806, 0.2222, 0.596], ["O", "2i", 0.4002, 0.3227, 0.3147], ["O", "2i", 0.4339, 0.9715, 0.3539], ["O", "2i", 0.4696, 0.1558, 0.0508], ["O", "2i", 0.4737, 0.1789, 0.8012], ["O", "2i", 0.4866, 0.4133, 0.8609]], "relaxed_in": "r²SCAN+U (U = 3 eV on Cu)", "starting_structure": "a measured one from the Crystallography Open Database"}, "values": {"mean_charges_e": {"Cu": 1.44, "P": 3.88, "O": -1.54}, "charges_of_unlike_sites_e": {"O1": -1.51, "O2": -1.49, "O3": -1.6, "O4": -1.49, "O5": -1.59, "O6": -1.6, "O7": -1.5, "O8": -1.49, "O9": -1.49, "O10": -1.6, "O11": -1.6, "O12": -1.5, "O13": -1.61, "O14": -1.49, "O15": -1.5, "O16": -1.6, "O17": -1.5, "O18": -1.49, "O19": -1.6, "O20": -1.5, "O21": -1.6, "O22": -1.6}, "mean_basin_volumes_Å3": {"Cu": 9.1, "P": 2.9, "O": 16.0}}, "ground_state": {"method": "r²SCAN+U", "program": "our DFT code", "energy_above_hull_meV_per_atom": 0, "magnetic_order": "ferromagnetic", "kind_of_order_is_decided_in_this_method": false}, "notes_on_the_results": {"notes": ["The remaining notes are on the crystal's structure and ground state.", "The magnetic order is undecided, since the lowest states are too close to rank with confidence."]}, "run_times": {"this_property": ["Our DFT code, r²SCAN+U single point with Bader charges (64 atoms, 4×4×4 k-mesh, spin-polarised): 5.4 min on 16 vCPUs (AMD EPYC)."]}}